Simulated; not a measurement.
{"formula": "Cs2CaPaSe4", "space_group": "P2/m", "property": "refractive index and optical absorption", "method": {"name": "r²SCAN+rVV10 by independent particles, moved to HSE06's gap, without excitons, local fields, phonons or spin–orbit coupling", "program": "dft", "known_error": "We have no test on magnets, and in our tests on 54 other crystals with direct gaps over 1.2 eV, it missed the refractive index measured below the gap by 3% on average."}, "notes": ["Spin–orbit coupling, which is left out, splits a partly filled f shell, and may change the gap and this spectrum markedly.", "The onsets share the error of HSE06's gap. We have no test on such magnets, and in our tests on four magnetic dioxides of actinides HSE06 missed the measured gap by 0.3 eV on average.", "The remaining notes are on the crystal's structure and ground state.", "Few compounds of Pa have been made, so a missing competing phase is likelier than usual.", "A partly filled 5f shell has several states in r²SCAN, and a calculation can end in one that is up to 0.1 eV per atom above the lowest, with another gap and another ranking of the magnetic orders.", "r²SCAN puts the filled 5f levels of protactinium too high and the empty ones too low, so the real gap may be much wider than r²SCAN's.", "With spin–orbit coupling a gap in r²SCAN+rVV10 is usually too narrow, so it needn't be nearer the real one than the gap without.", "r²SCAN+rVV10 can choose the wrong magnetic order, or give one to a crystal that really has none."], "caution": "Some of these results are doubtful; see the notes after them.", "structure": {"cell": {"a": 7.418, "b": 4.339, "c": 8.666, "beta": 106.77}, "sites": [["Cs", "1a", 0, 0, 0], ["Cs", "1e", 0.5, 0.5, 0], ["Ca", "1f", 0, 0.5, 0.5], ["Pa", "1g", 0.5, 0, 0.5], ["Se", "2m", 0.2424, 0, 0.6873], ["Se", "2n", 0.2796, 0.5, 0.3115]], "relaxed_in": "r²SCAN+rVV10", "starting_structure": "a calculated one from the Alexandria database"}, "values": {"refractive_index_at_long_wavelengths": 2.14, "electronic_permittivity": 4.56, "refractive_index_at_589_nm": 2.24, "refractive_index_at_589_nm_by_polarisation": {"at 41° from c": 2.18, "along b": 2.25, "at 24° from a": 2.29}, "birefringence_at_long_wavelengths": 0.079, "birefringence_at_589_nm": 0.112, "abbe_number": null, "onset_of_direct_absorption_at_1_per_μm_eV": 2.4, "onset_above_band_gap_eV": 0.32, "onset_of_direct_absorption_at_10_per_μm_eV": 4.34, "direct_absorption_at_589_nm_per_μm": 0.065, "efficiency_of_an_ideal_solar_cell_0.5_μm_thick_by_direct_absorption_percent": 9.4}, "ground_state": {"method": "r²SCAN+rVV10", "program": "dft", "energy_above_hull_meV_per_atom": 0, "magnetic_order": "antiferromagnetic"}, "notes_on_the_results": {"notes": ["Every transition is moved up by 1.35 eV, which makes the least direct gap 2.09 eV, as in HSE06. That is also its band gap, to within 0.02 eV.", "The transition across r²SCAN+rVV10's least direct gap is forbidden or nearly so: its Kane energy 2|p|²/m is under 0.01 eV. The first transition at that point whose mean Kane energy is 1 eV or more lies 2.32 eV higher.", "Direct absorption that is under 1 per μm, but can still matter in a thick piece, begins at the least direct gap of 2.09 eV.", "Some polarisation reaches 1 per μm at 2.37 eV, and each has done so by 3.02 eV. But they don't all reach it at once until 3.93 eV.", "Up to 9 eV, the mean ε₂, smoothed by 0.1 eV, has peaks of 0.22 at 2.5 eV, 5.5 at 5.0 eV and 7.1 at 8.0 eV.", "Light of 589 nm lies above the direct gap, so the index there is the real part of a complex one, which we haven't tested and which can change fast with the wavelength. The mean index rises by 0.0638 from 656 to 486 nm, for an Abbe number of 19.4, which doesn't count, since the crystal absorbs at or near those wavelengths.", "Sunlight (AM1.5G) offers 12.9 mA/cm² above the band gap of 2.08 eV, of which a film 500 nm thick on a mirror, with no reflection at its front, absorbs 5.8. With only the radiative loss of a perfect absorber with that gap, a film's efficiency would be 9.4%. That is as uncertain as the absorption near the edge.", "The shift exceeds the gap that it corrects, so the strength of the absorption near the edge is uncertain. Where that absorption is strong, the index is uncertain too, even at long wavelengths. In a magnet one shift for all transitions is crude, and those within an ion's own shell, which colour many such crystals, are missing. With Pa, spin–orbit coupling could lower the edge by anything from almost nothing to about 1.2 eV, and no value from this spectrum is corrected for that. If p, d or f levels of Pa form a band edge, spin–orbit coupling mixes them, which can brighten a weak or forbidden transition, though not one that parity forbids, and can shrink the spread between polarisations. r²SCAN+rVV10 misplaces the f levels of Pa, so the transitions from or to them are unreliable.", "The remaining notes are on the crystal's structure and ground state.", "The ground state's moments on protactinium are the spins alone, without the orbital moments that spin–orbit coupling brings. The real moments on protactinium, and their order, may be quite different, or they may vanish."]}, "run_times": {"this_property": ["HSE06 single point with band energies (16 atoms, 16 k-points, bands at 6 k-points, spin-polarised): 12 min on 16 vCPUs (Intel Xeon).", "HSE06 single point with band energies (16 atoms, 16 k-points, bands at 6 k-points, spin-polarised): 5.1 min on 32 vCPUs (Intel Xeon).", "PBEsol+U single point, 3 runs (16 atoms, 6 k-points, spin-polarised): 15 s to 1.9 min each on 4 vCPUs (Intel Xeon), summing to 3.0 min.", "PBEsol+U search for the lowest filling of the orbitals (16 atoms, 6 k-points, spin-polarised, light settings): 5.1 min on 4 vCPUs (Intel Xeon).", "r²SCAN+rVV10 single point with independent-particle optics, 2 runs (16 atoms, 75 k-points, spin-polarised): 88 s (1 k-point for the optics, 61 empty bands) and 22 min (126 empty bands, k·p interpolation between the k-points) on 16 vCPUs (Intel Xeon).", "Together these used 13 vCPU-hours."]}}